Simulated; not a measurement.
{"formula": "Zr3As2P", "space_group": "P-3m1", "property": "optical response and colour of a metal", "method": {"name": "r²SCAN", "program": "dft", "known_error": "In our tests on 21 metals, its reflectance near 633 nm missed the measured one by 4 percentage points in the median, but by 19 to 28 in copper, TiN and AuAl₂, and in an earlier test by 38 in VN."}, "notes": ["The spectrum is that of independent particles, without local fields or spin–orbit coupling. The free electrons' damping isn't calculated, but taken as 0.1 eV. The transitions between bands are smeared by 0.1 eV, and their lifetimes, which would smooth peaks and dips, are left out.", "A reflectance is a flat surface's at normal incidence, and the colour is that of its mirror reflection in daylight. They and ε are means over polarisations. The film is free-standing and has that mean ε, and the sunlight is AM1.5G. The sphere is far smaller than the wavelength, and a value for a range is a mean over photon energy. The dip is the lowest clear local minimum from 390 to 750 nm, and its place is only rough.", "The lowest plasmon is taken as the first energy at which ε₁ rises through zero with an ε₂ under 2, or under 5 if that zero is sharp. The strongest peak of energy loss can lie far higher. Over 8 eV ε₁ often grazes zero, so the plasmon can be many eV wide, and another zero could have counted. Its energy hasn't been tested against measurement."], "values": {"unscreened_plasma_energy_of_free_electrons_eV": 4.99, "least_unscreened_plasma_energy_over_polarisations_eV": 4.54, "polarisation_of_plasmon_and_onset": "across c", "lowest_plasmon_eV": 18.59, "interband_onset_eV": null, "reflectance_percent": {"450 nm": 44, "550 nm": 40, "633 nm": 39, "650 nm": 39}, "permittivity_at_633_nm": {"ε1": 2.0, "ε2": 10}, "dip_in_reflectance": {"wavelength_nm": 610, "reflectance_percent": 39}, "interband_ε2": {"0.5 eV": 70, "0.75 eV": 30, "1 eV": 17, "1.25 eV": 12, "1.5 eV": 9.2, "2 eV": 9.9, "3 eV": 12, "5 eV": 11}, "colour_CIELAB": {"L*": 70, "a*": -1, "b*": -3, "C*": 4}, "sunlight_absorbed_by_an_opaque_piece_percent": 44, "daylight_through_a_10_nm_film_percent": 37, "width_of_hyperbolic_range_eV": 0.0, "absorption_of_a_small_sphere_in_water_um2_per_um3": {"400 to 700 nm": 18, "700 to 1350 nm": 9.6}, "mean_interband_ε2_from_800_to_2500_nm": 24}, "structure": {"cell": {"a": 3.816, "c": 9.383}, "sites": [["Zr", "1a", 0, 0, 0], ["Zr", "2d", "1/3", "2/3", 0.3481], ["As", "2d", "1/3", "2/3", 0.8296], ["P", "1b", 0, 0, 0.5]], "relaxed_in": "r²SCAN", "starting_structure": "a calculated one from the Open Quantum Materials Database"}, "ground_state": {"method": "r²SCAN", "program": "dft", "energy_above_hull_meV_per_atom": 88, "magnetic_order": "none"}, "notes_on_the_results": {"notes": ["The free electrons' plasma energy is 4.99 eV (5.2 across c and 4.5 along c). The plasmon is given for light polarised across c, where the crystal conducts best. That polarisation's ε₁ first rises through zero at 1.82 eV, but with an ε₂ of 9.6 that is too damped to count as a plasmon. The lowest zero that is sharp, or has little loss, is the plasmon at 18.59 eV.", "Up to 8 eV, the mean ε₂ of the transitions between bands has local peaks of 13 at 2.7 eV and 9.1 at 6.7 eV. For light polarised across c, the ε₂ of the transitions between bands is already over 1 at 0.3 eV, the lowest energy that is looked at, so no onset is given. A clear window, in which it stays under 1 just above the plasmon, is looked for only where the plasmon lies under 5 eV.", "Between 0.5 and 5 eV, a small sphere of it in water absorbs with its most prominent peak at 1.64 eV, where its cross-section for each volume is 18 μm² per μm³ and ε is −2.7 + 9.4i for the polarisation that absorbs most. By 5 eV that cross-section has risen further, to 41. The sphere's plasmon needs ε₁ near −3.5 and a small ε₂."]}, "run_times": {"this_property": ["r²SCAN single point with independent-particle optics (6 atoms, 576 k-points, 89 bands, k·p interpolation between the k-points): 95 s on 4 vCPUs (Intel Xeon)."]}}